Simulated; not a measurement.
{"formula": "Sc2Fe2Co15", "space_group": "R-3m", "property": "orbital make-up of the electronic states", "method": {"name": "r²SCAN, with Löwdin's projections of the states", "program": "our DFT code", "known_error": "In our tests on 61 crystals, our DFT code and VASP agreed within 0.05 eV on a centre and 1 point on a share nine times in ten, but another choice of orbitals often changes a share by 10 to 60% of itself, and typically moves a centre by 0.1 eV, or by 0.3 for an early metal's d and 0.7 for a metal's p."}, "notes": ["Our DFT code projects the states on free atoms' orbitals, made orthogonal by Löwdin's method, and our own script averages over energy, so counts and shares are approximate.", "A shell's centre is the mean energy of the middle 80% of its filled states, over all its element's atoms, and its marks are the means around their 10% and 90% points. Its count includes its share of the bonds, so a formally empty shell has one too.", "Energies are from the Fermi level, and states are counted down to −12 eV, or −17 for Sc 3d. A shell may have gaps between its marks, so its centre is a mean and needn't be a level. Weight in a distant band can pull a mark far out, and the centre too.", "Densities of states are of both spins, and are converged to about 5%, except beside narrow peaks and in dips. Those at the Fermi level are averaged over about 0.1 eV, so beside a steep edge they take in its tail.", "The rest of the states lies in shells that aren't named, such as most elements' outer s, or in no orbital, as between the atoms. Most metals' empty p shells aren't projected on, so their neighbours' counts and shares take in part of that weight.", "The d shell of Sc is wide enough to take in part of the neighbours' states, so its weight in the filled states and at the Fermi level can be too high.", "The remaining notes are on the crystal's structure and ground state.", "r²SCAN puts the magnetic metals Cr, Fe and Co too low in energy beside many of their compounds, so one that has been made can seem unstable, most of all where that element is among its competing phases.", "r²SCAN can give a metal moments that are too large, or that the real one lacks, and can choose the wrong order."], "values": {"filled_shells": {"Sc 3d": {"electrons_per_atom": 1.9, "centre_eV": -2.35, "lower_mark_eV": -4.9, "upper_mark_eV": -0.4}, "Fe 3d": {"electrons_per_atom": 6.7, "centre_eV": -3.09, "lower_mark_eV": -5.2, "upper_mark_eV": -1.2}, "Co 3d": {"electrons_per_atom": 7.8, "centre_eV": -2.86, "lower_mark_eV": -4.8, "upper_mark_eV": -1.0}}, "states_at_the_fermi_level_per_eV_per_atom": 0.68, "mean_states_per_eV_per_atom_in_ranges_from_the_fermi_level": {"−1.5 to 0 eV": 0.81, "−0.3 to 0 eV": 0.75, "0 to 0.3 eV": 0.76, "0 to 1.5 eV": 1.13}, "shares_at_the_fermi_level_percent": {"Co 3d": 72, "Fe 3d": 7, "Sc 3d": 7, "the rest": 14}, "states_at_the_fermi_level_per_eV_per_atom_of_its_element": {"Sc 3d": 0.43, "Fe 3d": 0.48, "Co 3d": 0.62}}, "structure": {"cell": {"a": 8.185, "c": 11.98}, "sites": [["Sc", "6c", 0, 0, 0.3479], ["Fe", "6c", 0, 0, 0.0994], ["Co", "9d", 0.5, 0, 0.5], ["Co", "18f", 0.2914, 0, 0], ["Co", "18h", 0.164, 0.836, 0.4835]], "relaxed_in": "r²SCAN", "starting_structure": "a calculated one from the Alexandria database"}, "ground_state": {"method": "r²SCAN", "program": "our DFT code", "energy_above_hull_meV_per_atom": 40, "magnetic_order": "ferromagnetic"}, "notes_on_the_results": {"notes": ["Within 1.5 eV of the Fermi level the density of states, per eV and atom and averaged over about 0.1 eV, is highest (1.48) at +1.00 eV. Within 1.5 eV of the Fermi level it is lowest (0.56) at −1.10 eV."]}, "run_times": {"this_property": ["Our DFT code, r²SCAN single point with density of states (19 atoms, 6×6×6 k-mesh, 11×11×11 k-mesh for the density of states, spin-polarised): 3.3 min on 16 vCPUs (Intel Xeon)."]}}